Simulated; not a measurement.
{"formula": "BaTeSe3", "space_group": "P2_1/c", "property": "plasma frequency and Fermi velocity", "method": {"name": "r²SCAN+rVV10", "program": "The DFT code and BoltzTraP2 26.3.1", "known_error": "In our tests on 28 metals, its plasma frequencies missed the measured ones by 13% in the median and were mostly too high, most of all in the magnets Fe and FeSn, at 1.7 and 2.6 times the measured."}, "notes": ["BoltzTraP2 interpolated the bands from 286 irreducible k-points. The sums over the Fermi surface are at 300 K, without spin–orbit coupling. The plasma frequency is Drude's, unscreened. All electrons are taken to have one mean free path λ, which isn't calculated. Correlations that make electrons heavier are left out."], "caution": "Some of these results are doubtful; see the notes after them.", "structure": {"cell": {"a": 4.718, "b": 15.308, "c": 8.34, "beta": 90.95}, "sites": [["Ba", "4e", 0.2031, 0.1725, 0.0902], ["Te", "4e", 0.2241, 0.5788, 0.8404], ["Se", "4e", 0.2159, 0.1137, 0.4892], ["Se", "4e", 0.2814, 0.7245, 0.6884], ["Se", "4e", 0.346, 0.5055, 0.3846]], "relaxed_in": "r²SCAN+rVV10", "starting_structure": "a calculated one from the Alexandria database"}, "values": {"plasma_frequency_eV": 2.38, "rms_fermi_velocity_1e5_m_per_s": 6.39, "resistivity_times_mean_free_path_1e-16_ohm_m2": 58.0, "lowest_plasma_frequency_eV": 0.32, "highest_plasma_frequency_eV": 3.96, "resistivity_times_mean_free_path_along_best_axis_1e-16_ohm_m2": 21.3, "resistivity_times_mean_free_path_along_worst_axis_1e-16_ohm_m2": null}, "ground_state": {"method": "r²SCAN+rVV10", "program": "dft", "energy_above_hull_meV_per_atom": 32, "magnetic_order": "none"}, "notes_on_the_results": {"notes": ["The plasma frequency is 3.96 eV at 2° from the normal to the bc plane, 1.09 at 2° from c and 0.32 along b, with a root mean square of 2.38. On their own k-mesh, these sums have 0.16 states per eV and atom at the Fermi level.", "The resistivity times λ is 21.3 × 10⁻¹⁶ Ω m² along a, 235 along c and 2300 along b, with a harmonic mean of 58.0. A product of over 999 isn't given as a value, since it is only rough, and the k-mesh's noise can make it far too low.", "Its free electrons move almost only along one direction. Such a metal often opens a gap by a Peierls distortion, which needs a larger cell or less symmetry than the relaxation allows.", "The remaining notes are on the crystal's structure and ground state.", "Started from a learned potential's guess instead, DFT relaxes the crystal into another form, with space group Pnma and 28.75 Å³ per atom, which is 31 meV per atom lower.", "The crystal lies 32 meV per atom above another structure of this formula, one built by analogy with a form of BaTeS₃, in space group Pnma."]}, "run_times": {"this_property": ["r²SCAN+rVV10 single point with band energies, 5 runs (20 atoms, 80 k-points): from 24 s (bands at 44 k-points) to 2.1 min (bands at 320 k-points) on 16 vCPUs, summing to 5.5 min.", "BoltzTraP2, band interpolation and Boltzmann transport, 3 runs (20 atoms, 6 bands): from 2 s (44 irreducible k-points) to 3 s (286 irreducible k-points) on 4 vCPUs (Intel Xeon), summing to 7 s.", "Together these used 88 vCPU-minutes."]}}